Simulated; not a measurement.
{"formula": "RbNdP4O12", "space_group": "C2/c", "property": "band gap", "method": {"name": "HSE06, without phonons or spin–orbit coupling", "program": "our DFT code"}, "notes": ["Real 4f levels can lie within the gap, and absorb light below it.", "The remaining notes are on the crystal's structure and ground state.", "Nd is calculated as trivalent, with its 4f electrons held in the core, so their moment and levels are left out. Its PAW file is pslibrary's, regenerated with an added f projector that was set by agreement with VASP."], "structure": {"cell": {"a": 7.905, "b": 12.802, "c": 10.685, "beta": 110.98}, "sites": [["Rb", "4e", 0, 0.1868, 0.25], ["Nd", "4e", 0, 0.8783, 0.25], ["P", "8f", 0.0388, 0.3339, 0.9922], ["P", "8f", 0.2167, 0.477, 0.441], ["O", "8f", 0.0624, 0.2528, 0.6064], ["O", "8f", 0.0674, 0.4316, 0.9098], ["O", "8f", 0.0977, 0.3753, 0.4376], ["O", "8f", 0.1488, 0.0089, 0.4208], ["O", "8f", 0.2066, 0.3037, 0.1049], ["O", "8f", 0.2234, 0.0318, 0.6749]], "relaxed_in": "r²SCAN", "starting_structure": "a measured one from the Crystallography Open Database"}, "values": {"band_gap_eV": 7.41, "gap_type": "direct", "valence_top_at": "Γ", "conduction_bottom_at": "Γ", "least_direct_gap_eV": 7.41}, "ground_state": {"method": "r²SCAN", "program": "our DFT code", "energy_above_hull_meV_per_atom": 0, "band_gap_eV": 6.24, "magnetic_order_without_4f_moments": "none"}, "notes_on_the_results": {"on_the_method": {"known_error": "In our tests on 19 crystals other than halides to which it gave over 6 eV, HSE06 missed the measured gap, mostly an edge of absorption, by 0.65 eV on average, and was usually too narrow."}}, "run_times": {"this_property": ["Our DFT code, HSE06 single point with band energies (36 atoms, 12 k-points, bands at 5 k-points): 4.4 min on 16 vCPUs (AMD EPYC)."]}}